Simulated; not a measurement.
{"material": "amorphous Nb₁O₁.₈₂N₀.₄₅ on GaN", "family": "amorphous insulators on GaN and silicon carbide", "design": {"channel": "GaN", "host": "Nb", "guest": null, "share": 0.2, "nitrogen": 0.2}, "what": "one periodic stack of amorphous Nb₁O₁.₈₂N₀.₄₅ and GaN(0001), with two interfaces", "formula": "Ga120Nb33H18N137O66", "method": "Quenched from the melt with the learned potential PET-MAD, and partly relaxed in r²SCAN with the channel's inner planes held. The barriers use this stack's line-up, HSE06 edges for the channel, and dielectric-dependent PBE0 edges for the vibrating glass. The channel is two mirrored halves, whose backs are capped with hydrogen and face each other across a gap.", "check_against_measurements": {"summary": "Barriers for holes were compared with 18 photoemission values from three groups, mostly of simple oxides on GaN. A change of insulator within one group's values was 0.63 eV off, against 1.03 eV for predicting no change, but among the metal oxides alone it was hardly better than predicting no change. Barriers for electrons failed the same check (1.6 eV off, no better than no change), and oxynitrides, the interface's own dipole and the other properties are unchecked.", "properties": {"barrier for holes": {"bar": "missed, with an error in a change of 0.63 eV, where 0.5 was allowed and predicting no change gives 1.03", "least_change_taken_as_resolved": "0.65 eV"}}, "failed": {"barrier for electrons": "an error in a change of 1.63 eV, against a bar of 0.50 and 1.60 for predicting no change"}}, "known_limit": "Against 12 measured cases on GaN and SiC, ten of this method's conduction edges were within about 0.8 eV, as often high as low. MgO's was about 3 eV too low, and that of an oxide of Al and Ti 1.5 eV too high. So a change in the barrier for electrons between insulators was no better than predicting none.", "caveats": ["By our own rule, a cell is partly crystallised if its cations' strongest Bragg peak is over half a perfect crystal's. Glassy ones have 0.15 to 0.4 of it, and some lie between.", "The hybrid's gaps of these glasses can miss those of real films by about 2 eV either way. Silica's is 9.9 eV against a measured 8.9 (Afanas'ev and Stesmans, 2000), and MgO's barriers on GaN are 2.3 eV for holes and 0.1 for electrons, against a measured 1.2 and 2.8 (Supardan and colleagues, 2019)."], "quench_ps": 13.8, "partly_crystallised": false, "strongest_bragg_peak_of_the_cations": 0.259, "barriers_ev": {"electrons": 0.861, "holes": -0.274}, "r2scan_gap_at_one_k_point_ev": 1.8, "largest_force_left_ev_angstrom": 0.229, "structure_from_learned_potential": {"lattice_angstrom": [[9.567, 5.524, 0.0], [-9.567, 5.524, 0.0], [0.0, 0.0, 49.432]], "sites_fractional": [["Ga", 0.0039, 0.5023, 0.5675], ["Ga", 0.1666, 0.8362, 0.566], ["Ga", 0.9986, 0.9997, 0.5689], ["Ga", 0.1639, 0.3333, 0.5667], ["Ga", 0.3361, 0.6762, 0.567], ["Ga", 0.3329, 0.1656, 0.5697], ["Ga", 0.4995, 0.5003, 0.5606], ["Ga", 0.6654, 0.8362, 0.5685], ["Ga", 0.5012, 0.0022, 0.5677], ["Ga", 0.668, 0.3333, 0.5687], ["Ga", 0.8356, 0.671, 0.5693], ["Ga", 0.833, 0.1672, 0.566], ["N", 0.1677, 0.6695, 0.5537], ["N", 0.3354, 0.0039, 0.5545], ["N", 0.1676, 0.1676, 0.555], ["N", 0.3325, 0.5038, 0.5552], ["N", 0.5022, 0.8376, 0.5537], ["N", 0.4994, 0.3328, 0.5548], ["N", 0.6668, 0.6685, 0.5548], ["N", 0.8333, 0.999, 0.5544], ["N", 0.666, 0.1686, 0.5541], ["N", 0.8343, 0.5023, 0.5564], ["N", 0.9997, 0.8351, 0.5545], ["N", 0.9995, 0.3336, 0.5539], ["Ga", 0.1666, 0.6671, 0.5147], ["Ga", 0.334, 0.0007, 0.5152], ["Ga", 0.1667, 0.1658, 0.5156], ["Ga", 0.3315, 0.5006, 0.5144], ["Ga", 0.5008, 0.8345, 0.5149], ["Ga", 0.4996, 0.3307, 0.5147], ["Ga", 0.669, 0.6692, 0.5147], ["Ga", 0.8338, 0.9997, 0.5153], ["Ga", 0.6662, 0.1665, 0.515], ["Ga", 0.8335, 0.5005, 0.516], ["Ga", 0.0, 0.834, 0.5152], ["Ga", 0.9995, 0.3332, 0.5147], ["N", 0.0, 0.5, 0.5021], ["N", 0.1667, 0.8333, 0.5021], ["N", 0.0, 0.0, 0.5021], ["N", 0.1667, 0.3333, 0.5021], ["N", 0.3333, 0.6667, 0.5021], ["N", 0.3333, 0.1667, 0.5021], ["N", 0.5, 0.5, 0.5021], ["N", 0.6667, 0.8333, 0.5021], ["N", 0.5, 0.0, 0.5021], ["N", 0.6667, 0.3333, 0.5021], ["N", 0.8333, 0.6667, 0.5021], ["N", 0.8333, 0.1667, 0.5021], ["Ga", 0.0, 0.5, 0.4625], ["Ga", 0.1667, 0.8333, 0.4625], ["Ga", 0.0, 0.0, 0.4625], ["Ga", 0.1667, 0.3333, 0.4625], ["Ga", 0.3333, 0.6667, 0.4625], ["Ga", 0.3333, 0.1667, 0.4625], ["Ga", 0.5, 0.5, 0.4625], ["Ga", 0.6667, 0.8333, 0.4625], ["Ga", 0.5, 0.0, 0.4625], ["Ga", 0.6667, 0.3333, 0.4625], ["Ga", 0.8333, 0.6667, 0.4625], ["Ga", 0.8333, 0.1667, 0.4625], ["N", 0.1667, 0.6667, 0.4496], ["N", 0.3333, 1.0, 0.4496], ["N", 0.1667, 0.1667, 0.4496], ["N", 0.3333, 0.5, 0.4496], ["N", 0.5, 0.8333, 0.4496], ["N", 0.5, 0.3333, 0.4496], ["N", 0.6667, 0.6667, 0.4496], ["N", 0.8333, 1.0, 0.4496], ["N", 0.6667, 0.1667, 0.4496], ["N", 0.8333, 0.5, 0.4496], ["N", 0.0, 0.8333, 0.4496], ["N", 1.0, 0.3333, 0.4496], ["Ga", 0.1667, 0.6667, 0.41], ["Ga", 0.3333, 1.0, 0.41], ["Ga", 0.1667, 0.1667, 0.41], ["Ga", 0.3333, 0.5, 0.41], ["Ga", 0.5, 0.8333, 0.41], ["Ga", 0.5, 0.3333, 0.41], ["Ga", 0.6667, 0.6667, 0.41], ["Ga", 0.8333, 1.0, 0.41], ["Ga", 0.6667, 0.1667, 0.41], ["Ga", 0.8333, 0.5, 0.41], ["Ga", 0.0, 0.8333, 0.41], ["Ga", 1.0, 0.3333, 0.41], ["N", 0.0, 0.5, 0.397], ["N", 0.1667, 0.8333, 0.397], ["N", 0.0, 0.0, 0.397], ["N", 0.1667, 0.3333, 0.397], ["N", 0.3333, 0.6667, 0.397], ["N", 0.3333, 0.1667, 0.397], ["N", 0.5, 0.5, 0.397], ["N", 0.6667, 0.8333, 0.397], ["N", 0.5, 0.0, 0.397], ["N", 0.6667, 0.3333, 0.397], ["N", 0.8333, 0.6667, 0.397], ["N", 0.8333, 0.1667, 0.397], ["Ga", 0.0, 0.5, 0.3574], ["Ga", 0.1667, 0.8333, 0.3574], ["Ga", 0.0, 0.0, 0.3574], ["Ga", 0.1667, 0.3333, 0.3574], ["Ga", 0.3333, 0.6667, 0.3574], ["Ga", 0.3333, 0.1667, 0.3574], ["Ga", 0.5, 0.5, 0.3574], ["Ga", 0.6667, 0.8333, 0.3574], ["Ga", 0.5, 0.0, 0.3574], ["Ga", 0.6667, 0.3333, 0.3574], ["Ga", 0.8333, 0.6667, 0.3574], ["Ga", 0.8333, 0.1667, 0.3574], ["N", 0.1667, 0.6667, 0.3445], ["N", 0.3333, 1.0, 0.3445], ["N", 0.1667, 0.1667, 0.3445], ["N", 0.3333, 0.5, 0.3445], ["N", 0.5, 0.8333, 0.3445], ["N", 0.5, 0.3333, 0.3445], ["N", 0.6667, 0.6667, 0.3445], ["N", 0.8333, 1.0, 0.3445], ["N", 0.6667, 0.1667, 0.3445], ["N", 0.8333, 0.5, 0.3445], ["N", 0.0, 0.8333, 0.3445], ["N", 1.0, 0.3333, 0.3445], ["H", 0.3333, 1.0, 0.3239], ["H", 0.1667, 0.1667, 0.3239], ["H", 0.3333, 0.5, 0.3239], ["H", 0.5, 0.8333, 0.3239], ["H", 0.6667, 0.6667, 0.3239], ["H", 0.6667, 0.1667, 0.3239], ["H", 0.8333, 0.5, 0.3239], ["H", 0.0, 0.8333, 0.3239], ["H", 1.0, 0.3333, 0.3239], ["Ga", 0.9956, 0.4981, 0.0018], ["Ga", 0.1665, 0.8348, 0.0025], ["Ga", 0.9988, 0.9961, 0.9996], ["Ga", 0.1663, 0.3356, 0.0001], ["Ga", 0.3283, 0.6643, 0.9999], ["Ga", 0.333, 0.1676, 0.9992], ["Ga", 0.4942, 0.496, 0.0023], ["Ga", 0.665, 0.8322, 0.0066], ["Ga", 0.4961, 0.0022, 0.999], ["Ga", 0.6632, 0.3324, 0.997], ["Ga", 0.837, 0.6638, 0.0016], ["Ga", 0.8307, 0.1649, 0.9999], ["N", 0.1633, 0.666, 0.0137], ["N", 0.3334, 0.0027, 0.0139], ["N", 0.164, 0.1657, 0.0116], ["N", 0.33, 0.5015, 0.0143], ["N", 0.4978, 0.8342, 0.0121], ["N", 0.4989, 0.3307, 0.0131], ["N", 0.667, 0.6649, 0.0124], ["N", 0.8334, 0.9988, 0.013], ["N", 0.6645, 0.166, 0.0117], ["N", 0.8272, 0.4936, 0.0134], ["N", 0.9985, 0.8334, 0.0145], ["N", 0.9967, 0.3292, 0.0132], ["Ga", 0.1661, 0.6665, 0.0529], ["Ga", 0.3337, 0.0011, 0.0528], ["Ga", 0.167, 0.1668, 0.0519], ["Ga", 0.3323, 0.5001, 0.0531], ["Ga", 0.4977, 0.8337, 0.0529], ["Ga", 0.5003, 0.3317, 0.0523], ["Ga", 0.667, 0.6649, 0.0533], ["Ga", 0.8355, 0.0019, 0.0532], ["Ga", 0.6663, 0.1673, 0.0517], ["Ga", 0.8319, 0.4979, 0.0526], ["Ga", 0.0002, 0.8338, 0.0532], ["Ga", 1.0, 0.3327, 0.0526], ["N", 0.0, 0.5, 0.0655], ["N", 0.1667, 0.8333, 0.0655], ["N", 0.0, 0.0, 0.0655], ["N", 0.1667, 0.3333, 0.0655], ["N", 0.3333, 0.6667, 0.0655], ["N", 0.3333, 0.1667, 0.0655], ["N", 0.5, 0.5, 0.0655], ["N", 0.6667, 0.8333, 0.0655], ["N", 0.5, 0.0, 0.0655], ["N", 0.6667, 0.3333, 0.0655], ["N", 0.8333, 0.6667, 0.0655], ["N", 0.8333, 0.1667, 0.0655], ["Ga", 0.0, 0.5, 0.1051], ["Ga", 0.1667, 0.8333, 0.1051], ["Ga", 0.0, 0.0, 0.1051], ["Ga", 0.1667, 0.3333, 0.1051], ["Ga", 0.3333, 0.6667, 0.1051], ["Ga", 0.3333, 0.1667, 0.1051], ["Ga", 0.5, 0.5, 0.1051], ["Ga", 0.6667, 0.8333, 0.1051], ["Ga", 0.5, 0.0, 0.1051], ["Ga", 0.6667, 0.3333, 0.1051], ["Ga", 0.8333, 0.6667, 0.1051], ["Ga", 0.8333, 0.1667, 0.1051], ["N", 0.1667, 0.6667, 0.118], ["N", 0.3333, 1.0, 0.118], ["N", 0.1667, 0.1667, 0.118], ["N", 0.3333, 0.5, 0.118], ["N", 0.5, 0.8333, 0.118], ["N", 0.5, 0.3333, 0.118], ["N", 0.6667, 0.6667, 0.118], ["N", 0.8333, 1.0, 0.118], ["N", 0.6667, 0.1667, 0.118], ["N", 0.8333, 0.5, 0.118], ["N", 0.0, 0.8333, 0.118], ["N", 1.0, 0.3333, 0.118], ["Ga", 0.1667, 0.6667, 0.1576], ["Ga", 0.3333, 1.0, 0.1576], ["Ga", 0.1667, 0.1667, 0.1576], ["Ga", 0.3333, 0.5, 0.1576], ["Ga", 0.5, 0.8333, 0.1576], ["Ga", 0.5, 0.3333, 0.1576], ["Ga", 0.6667, 0.6667, 0.1576], ["Ga", 0.8333, 1.0, 0.1576], ["Ga", 0.6667, 0.1667, 0.1576], ["Ga", 0.8333, 0.5, 0.1576], ["Ga", 0.0, 0.8333, 0.1576], ["Ga", 1.0, 0.3333, 0.1576], ["N", 0.0, 0.5, 0.1706], ["N", 0.1667, 0.8333, 0.1706], ["N", 0.0, 0.0, 0.1706], ["N", 0.1667, 0.3333, 0.1706], ["N", 0.3333, 0.6667, 0.1706], ["N", 0.3333, 0.1667, 0.1706], ["N", 0.5, 0.5, 0.1706], ["N", 0.6667, 0.8333, 0.1706], ["N", 0.5, 0.0, 0.1706], ["N", 0.6667, 0.3333, 0.1706], ["N", 0.8333, 0.6667, 0.1706], ["N", 0.8333, 0.1667, 0.1706], ["Ga", 0.0, 0.5, 0.2102], ["Ga", 0.1667, 0.8333, 0.2102], ["Ga", 0.0, 0.0, 0.2102], ["Ga", 0.1667, 0.3333, 0.2102], ["Ga", 0.3333, 0.6667, 0.2102], ["Ga", 0.3333, 0.1667, 0.2102], ["Ga", 0.5, 0.5, 0.2102], ["Ga", 0.6667, 0.8333, 0.2102], ["Ga", 0.5, 0.0, 0.2102], ["Ga", 0.6667, 0.3333, 0.2102], ["Ga", 0.8333, 0.6667, 0.2102], ["Ga", 0.8333, 0.1667, 0.2102], ["N", 0.1667, 0.6667, 0.2231], ["N", 0.3333, 1.0, 0.2231], ["N", 0.1667, 0.1667, 0.2231], ["N", 0.3333, 0.5, 0.2231], ["N", 0.5, 0.8333, 0.2231], ["N", 0.5, 0.3333, 0.2231], ["N", 0.6667, 0.6667, 0.2231], ["N", 0.8333, 1.0, 0.2231], ["N", 0.6667, 0.1667, 0.2231], ["N", 0.8333, 0.5, 0.2231], ["N", 0.0, 0.8333, 0.2231], ["N", 1.0, 0.3333, 0.2231], ["H", 0.3333, 1.0, 0.2437], ["H", 0.1667, 0.1667, 0.2437], ["H", 0.3333, 0.5, 0.2437], ["H", 0.5, 0.8333, 0.2437], ["H", 0.6667, 0.6667, 0.2437], ["H", 0.6667, 0.1667, 0.2437], ["H", 0.8333, 0.5, 0.2437], ["H", 0.0, 0.8333, 0.2437], ["H", 1.0, 0.3333, 0.2437], ["O", 0.5157, 0.4044, 0.9183], ["O", 0.3219, 0.508, 0.9206], ["Nb", 0.1643, 0.1697, 0.6222], ["Nb", 0.2153, 0.1648, 0.8821], ["Nb", 0.148, 0.1603, 0.7346], ["O", 0.7821, 0.9372, 0.8133], ["O", 0.1697, 0.8673, 0.9657], ["O", 0.8163, 0.9943, 0.648], ["O", 0.5063, 0.3044, 0.6558], ["O", 0.0589, 0.1774, 0.8655], ["O", 0.1692, 0.6104, 0.9158], ["O", 0.1639, 0.9786, 0.8674], ["O", 0.3592, 0.5279, 0.6387], ["O", 0.8393, 0.2615, 0.8691], ["O", 0.8282, 0.4968, 0.9175], ["Nb", 0.0017, 0.2983, 0.8523], ["O", 0.8384, 0.7075, 0.605], ["N", 0.4671, 0.6488, 0.7275], ["Nb", 0.1118, 0.4616, 0.9402], ["O", 0.203, 0.2208, 0.9179], ["O", 0.2515, 0.2905, 0.707], ["O", 0.1354, 0.4822, 0.8569], ["O", 0.8783, 0.4738, 0.7829], ["Nb", 0.8195, 0.149, 0.926], ["Nb", 0.524, 0.7034, 0.6341], ["O", 0.6353, 0.3114, 0.605], ["O", 0.6292, 0.123, 0.6521], ["N", 0.7789, 0.1431, 0.767], ["N", 0.0502, 0.3732, 0.6551], ["Nb", 0.7456, 0.286, 0.7872], ["Nb", 0.6956, 0.0224, 0.6278], ["O", 0.2646, 0.481, 0.8123], ["O", 0.3364, 0.2016, 0.7472], ["Nb", 0.7941, 0.1501, 0.7255], ["O", 0.999, 0.4774, 0.9649], ["N", 0.0069, 0.0115, 0.6074], ["Nb", 0.9113, 0.824, 0.7385], ["N", 0.8166, 0.0024, 0.9063], ["Nb", 0.365, 0.7119, 0.9278], ["O", 0.4932, 0.9939, 0.6056], ["Nb", 0.616, 0.6108, 0.7235], ["N", 0.3111, 0.6676, 0.9623], ["Nb", 0.2864, 0.9222, 0.8807], ["N", 0.0755, 0.9771, 0.7245], ["O", 0.4393, 0.0426, 0.8605], ["O", 0.5076, 0.8489, 0.6499], ["Nb", 0.6344, 0.8598, 0.8392], ["O", 0.1846, 0.8402, 0.6033], ["Nb", 0.3103, 0.837, 0.6264], ["O", 0.6691, 0.6994, 0.6508], ["Nb", 0.7174, 0.8132, 0.9031], ["O", 0.6561, 0.0096, 0.7034], ["O", 0.5917, 0.2572, 0.7661], ["Nb", 0.121, 0.3566, 0.7903], ["O", 0.1899, 0.4964, 0.7009], ["O", 0.6536, 0.3314, 0.9602], ["O", 0.6502, 0.0067, 0.8582], ["O", 0.1687, 0.3311, 0.6046], ["Nb", 0.6381, 0.189, 0.8581], ["O", 0.673, 0.175, 0.917], ["O", 0.2053, 0.6757, 0.6468], ["O", 0.3474, 0.6988, 0.6043], ["Nb", 0.3117, 0.6613, 0.7182], ["Nb", 0.8624, 0.8402, 0.632], ["O", 0.1779, 0.3568, 0.9627], ["Nb", 0.985, 0.8159, 0.9432], ["O", 0.5623, 0.76, 0.9253], ["N", 0.8408, 0.9303, 0.7559], ["O", 0.8204, 0.1302, 0.9631], ["O", 0.79, 0.7467, 0.7076], ["Nb", 0.164, 0.4982, 0.6295], ["N", 0.9825, 0.1973, 0.7133], ["O", 0.2454, 0.758, 0.8624], ["O", 0.2244, 0.703, 0.7469], ["Nb", 0.0696, 0.6256, 0.7724], ["O", 0.9806, 0.8422, 0.6548], ["O", 0.1489, 0.1897, 0.6588], ["N", 0.4546, 0.7609, 0.8262], ["O", 0.9901, 0.3115, 0.9175], ["O", 0.8088, 0.1531, 0.6029], ["Nb", 0.8784, 0.057, 0.7829], ["O", 0.6647, 0.7551, 0.8667], ["O", 0.995, 0.7391, 0.7603], ["O", 0.4624, 0.0027, 0.9623], ["Nb", 0.5076, 0.2502, 0.7317], ["O", 0.7532, 0.2847, 0.7219], ["Nb", 0.4978, 0.0009, 0.6831], ["O", 0.7028, 0.6386, 0.755], ["O", 0.0864, 0.4526, 0.764], ["O", 0.6291, 0.3158, 0.8797], ["N", 0.1589, 0.6782, 0.8054], ["O", 0.9772, 0.9562, 0.9623], ["Nb", 0.6643, 0.3554, 0.9216], ["O", 0.3676, 0.8169, 0.6956], ["O", 0.3746, 0.8831, 0.9143], ["N", 0.3303, 0.1704, 0.6085], ["Nb", 0.3218, 0.0071, 0.9415], ["O", 0.84, 0.7583, 0.9163], ["N", 0.6498, 0.8375, 0.6064], ["Nb", 0.26, 0.6462, 0.8323], ["O", 0.3516, 0.2945, 0.8647], ["O", 0.3296, 0.1653, 0.9608], ["Nb", 0.359, 0.3759, 0.9368], ["O", 0.5634, 0.4221, 0.7147], ["O", 0.8868, 0.6658, 0.9659], ["Nb", 0.4998, 0.1956, 0.6304], ["O", 0.0432, 0.4974, 0.6029], ["N", 0.9602, 0.2635, 0.8135], ["O", 0.4635, 0.4757, 0.9666], ["N", 0.461, 0.1048, 0.7071], ["O", 0.1385, 0.8787, 0.918], ["N", 0.6719, 0.2486, 0.8219], ["Nb", 0.1108, 0.307, 0.6852], ["O", 0.3643, 0.9894, 0.6517], ["O", 0.3566, 0.1026, 0.9074], ["N", 0.0878, 0.1833, 0.773]]}, "structure_after_r2scan": {"lattice_angstrom": [[9.567, 5.524, 0.0], [-9.567, 5.524, 0.0], [0.0, 0.0, 49.432]], "sites_fractional": [["Ga", 0.0048, 0.501, 0.5686], ["Ga", 0.1674, 0.8355, 0.5666], ["Ga", 0.9997, 0.0006, 0.5696], ["Ga", 0.1648, 0.3331, 0.5668], ["Ga", 0.3366, 0.6755, 0.5676], ["Ga", 0.3328, 0.1652, 0.5693], ["Ga", 0.5003, 0.5002, 0.5609], ["Ga", 0.6658, 0.8365, 0.5685], ["Ga", 0.5009, 0.0012, 0.5678], ["Ga", 0.6679, 0.3329, 0.5683], ["Ga", 0.8366, 0.6714, 0.5695], ["Ga", 0.8328, 0.1663, 0.5661], ["N", 0.1677, 0.6683, 0.5543], ["N", 0.3352, 0.0028, 0.5545], ["N", 0.1678, 0.1676, 0.5549], ["N", 0.3332, 0.5038, 0.5551], ["N", 0.5017, 0.8368, 0.5537], ["N", 0.4998, 0.3328, 0.5546], ["N", 0.6679, 0.6685, 0.5549], ["N", 0.8343, 0.9991, 0.5545], ["N", 0.6659, 0.1678, 0.5541], ["N", 0.836, 0.5025, 0.5566], ["N", 0.0012, 0.8359, 0.5548], ["N", 0.9998, 0.3334, 0.5542], ["Ga", 0.1665, 0.6669, 0.5152], ["Ga", 0.3339, 0.0005, 0.5154], ["Ga", 0.1665, 0.1658, 0.5157], ["Ga", 0.3316, 0.5007, 0.5146], ["Ga", 0.5006, 0.8344, 0.515], ["Ga", 0.4996, 0.3309, 0.5147], ["Ga", 0.6691, 0.6692, 0.5149], ["Ga", 0.8341, 0.9998, 0.5154], ["Ga", 0.6661, 0.1662, 0.5151], ["Ga", 0.8341, 0.5007, 0.5162], ["Ga", 0.0004, 0.8343, 0.5156], ["Ga", 0.9996, 0.3333, 0.515], ["N", 0.0, 0.5, 0.5021], ["N", 0.1667, 0.8333, 0.5021], ["N", 0.0, 0.0, 0.5021], ["N", 0.1667, 0.3333, 0.5021], ["N", 0.3333, 0.6667, 0.5021], ["N", 0.3333, 0.1667, 0.5021], ["N", 0.5, 0.5, 0.5021], ["N", 0.6667, 0.8333, 0.5021], ["N", 0.5, 0.0, 0.5021], ["N", 0.6667, 0.3333, 0.5021], ["N", 0.8333, 0.6667, 0.5021], ["N", 0.8333, 0.1667, 0.5021], ["Ga", 0.0, 0.5, 0.4625], ["Ga", 0.1667, 0.8333, 0.4625], ["Ga", 0.0, 0.0, 0.4625], ["Ga", 0.1667, 0.3333, 0.4625], ["Ga", 0.3333, 0.6667, 0.4625], ["Ga", 0.3333, 0.1667, 0.4625], ["Ga", 0.5, 0.5, 0.4625], ["Ga", 0.6667, 0.8333, 0.4625], ["Ga", 0.5, 0.0, 0.4625], ["Ga", 0.6667, 0.3333, 0.4625], ["Ga", 0.8333, 0.6667, 0.4625], ["Ga", 0.8333, 0.1667, 0.4625], ["N", 0.1667, 0.6667, 0.4496], ["N", 0.3333, 1.0, 0.4496], ["N", 0.1667, 0.1667, 0.4496], ["N", 0.3333, 0.5, 0.4496], ["N", 0.5, 0.8333, 0.4496], ["N", 0.5, 0.3333, 0.4496], ["N", 0.6667, 0.6667, 0.4496], ["N", 0.8333, 1.0, 0.4496], ["N", 0.6667, 0.1667, 0.4496], ["N", 0.8333, 0.5, 0.4496], ["N", 0.0, 0.8333, 0.4496], ["N", 1.0, 0.3333, 0.4496], ["Ga", 0.1667, 0.6667, 0.41], ["Ga", 0.3333, 1.0, 0.41], ["Ga", 0.1667, 0.1667, 0.41], ["Ga", 0.3333, 0.5, 0.41], ["Ga", 0.5, 0.8333, 0.41], ["Ga", 0.5, 0.3333, 0.41], ["Ga", 0.6667, 0.6667, 0.41], ["Ga", 0.8333, 1.0, 0.41], ["Ga", 0.6667, 0.1667, 0.41], ["Ga", 0.8333, 0.5, 0.41], ["Ga", 0.0, 0.8333, 0.41], ["Ga", 1.0, 0.3333, 0.41], ["N", 0.0, 0.5, 0.397], ["N", 0.1667, 0.8333, 0.397], ["N", 0.0, 0.0, 0.397], ["N", 0.1667, 0.3333, 0.397], ["N", 0.3333, 0.6667, 0.397], ["N", 0.3333, 0.1667, 0.397], ["N", 0.5, 0.5, 0.397], ["N", 0.6667, 0.8333, 0.397], ["N", 0.5, 0.0, 0.397], ["N", 0.6667, 0.3333, 0.397], ["N", 0.8333, 0.6667, 0.397], ["N", 0.8333, 0.1667, 0.397], ["Ga", 0.0, 0.5, 0.3574], ["Ga", 0.1667, 0.8333, 0.3574], ["Ga", 0.0, 0.0, 0.3574], ["Ga", 0.1667, 0.3333, 0.3574], ["Ga", 0.3333, 0.6667, 0.3574], ["Ga", 0.3333, 0.1667, 0.3574], ["Ga", 0.5, 0.5, 0.3574], ["Ga", 0.6667, 0.8333, 0.3574], ["Ga", 0.5, 0.0, 0.3574], ["Ga", 0.6667, 0.3333, 0.3574], ["Ga", 0.8333, 0.6667, 0.3574], ["Ga", 0.8333, 0.1667, 0.3574], ["N", 0.1667, 0.6667, 0.3445], ["N", 0.3333, 1.0, 0.3445], ["N", 0.1667, 0.1667, 0.3445], ["N", 0.3333, 0.5, 0.3445], ["N", 0.5, 0.8333, 0.3445], ["N", 0.5, 0.3333, 0.3445], ["N", 0.6667, 0.6667, 0.3445], ["N", 0.8333, 1.0, 0.3445], ["N", 0.6667, 0.1667, 0.3445], ["N", 0.8333, 0.5, 0.3445], ["N", 0.0, 0.8333, 0.3445], ["N", 1.0, 0.3333, 0.3445], ["H", 0.3333, 1.0, 0.3239], ["H", 0.1667, 0.1667, 0.3239], ["H", 0.3333, 0.5, 0.3239], ["H", 0.5, 0.8333, 0.3239], ["H", 0.6667, 0.6667, 0.3239], ["H", 0.6667, 0.1667, 0.3239], ["H", 0.8333, 0.5, 0.3239], ["H", 0.0, 0.8333, 0.3239], ["H", 1.0, 0.3333, 0.3239], ["Ga", 0.9984, 0.4979, 0.0008], ["Ga", 0.1679, 0.8344, 0.0017], ["Ga", 0.0008, 0.9968, 0.9992], ["Ga", 0.1669, 0.3347, 0.9997], ["Ga", 0.3316, 0.6651, 0.9991], ["Ga", 0.3342, 0.1678, 0.9993], ["Ga", 0.495, 0.4956, 0.0016], ["Ga", 0.6667, 0.8328, 0.0061], ["Ga", 0.4989, 0.0023, 0.9996], ["Ga", 0.6637, 0.3314, 0.9957], ["Ga", 0.8397, 0.6648, 0.0002], ["Ga", 0.8317, 0.1653, 0.0], ["N", 0.166, 0.6659, 0.0131], ["N", 0.3342, 0.0024, 0.0138], ["N", 0.1654, 0.1658, 0.0119], ["N", 0.3311, 0.5011, 0.014], ["N", 0.4999, 0.8345, 0.0127], ["N", 0.5013, 0.3311, 0.0129], ["N", 0.6686, 0.6649, 0.012], ["N", 0.8354, 0.9991, 0.013], ["N", 0.6665, 0.1677, 0.012], ["N", 0.8295, 0.4941, 0.0124], ["N", 0.0003, 0.8336, 0.0141], ["N", 0.9984, 0.3296, 0.0131], ["Ga", 0.1664, 0.6664, 0.0524], ["Ga", 0.3334, 0.0009, 0.0526], ["Ga", 0.167, 0.1668, 0.0518], ["Ga", 0.3322, 0.5, 0.0527], ["Ga", 0.4979, 0.8336, 0.0529], ["Ga", 0.5007, 0.3318, 0.052], ["Ga", 0.6672, 0.6648, 0.0529], ["Ga", 0.8357, 0.0019, 0.053], ["Ga", 0.6665, 0.1679, 0.0516], ["Ga", 0.8319, 0.4978, 0.0519], ["Ga", 0.0002, 0.8337, 0.0528], ["Ga", 0.0002, 0.3329, 0.0524], ["N", 0.0, 0.5, 0.0655], ["N", 0.1667, 0.8333, 0.0655], ["N", 0.0, 0.0, 0.0655], ["N", 0.1667, 0.3333, 0.0655], ["N", 0.3333, 0.6667, 0.0655], ["N", 0.3333, 0.1667, 0.0655], ["N", 0.5, 0.5, 0.0655], ["N", 0.6667, 0.8333, 0.0655], ["N", 0.5, 0.0, 0.0655], ["N", 0.6667, 0.3333, 0.0655], ["N", 0.8333, 0.6667, 0.0655], ["N", 0.8333, 0.1667, 0.0655], ["Ga", 0.0, 0.5, 0.1051], ["Ga", 0.1667, 0.8333, 0.1051], ["Ga", 0.0, 0.0, 0.1051], ["Ga", 0.1667, 0.3333, 0.1051], ["Ga", 0.3333, 0.6667, 0.1051], ["Ga", 0.3333, 0.1667, 0.1051], ["Ga", 0.5, 0.5, 0.1051], ["Ga", 0.6667, 0.8333, 0.1051], ["Ga", 0.5, 0.0, 0.1051], ["Ga", 0.6667, 0.3333, 0.1051], ["Ga", 0.8333, 0.6667, 0.1051], ["Ga", 0.8333, 0.1667, 0.1051], ["N", 0.1667, 0.6667, 0.118], ["N", 0.3333, 1.0, 0.118], ["N", 0.1667, 0.1667, 0.118], ["N", 0.3333, 0.5, 0.118], ["N", 0.5, 0.8333, 0.118], ["N", 0.5, 0.3333, 0.118], ["N", 0.6667, 0.6667, 0.118], ["N", 0.8333, 1.0, 0.118], ["N", 0.6667, 0.1667, 0.118], ["N", 0.8333, 0.5, 0.118], ["N", 0.0, 0.8333, 0.118], ["N", 1.0, 0.3333, 0.118], ["Ga", 0.1667, 0.6667, 0.1576], ["Ga", 0.3333, 1.0, 0.1576], ["Ga", 0.1667, 0.1667, 0.1576], ["Ga", 0.3333, 0.5, 0.1576], ["Ga", 0.5, 0.8333, 0.1576], ["Ga", 0.5, 0.3333, 0.1576], ["Ga", 0.6667, 0.6667, 0.1576], ["Ga", 0.8333, 1.0, 0.1576], ["Ga", 0.6667, 0.1667, 0.1576], ["Ga", 0.8333, 0.5, 0.1576], ["Ga", 0.0, 0.8333, 0.1576], ["Ga", 1.0, 0.3333, 0.1576], ["N", 0.0, 0.5, 0.1706], ["N", 0.1667, 0.8333, 0.1706], ["N", 0.0, 0.0, 0.1706], ["N", 0.1667, 0.3333, 0.1706], ["N", 0.3333, 0.6667, 0.1706], ["N", 0.3333, 0.1667, 0.1706], ["N", 0.5, 0.5, 0.1706], ["N", 0.6667, 0.8333, 0.1706], ["N", 0.5, 0.0, 0.1706], ["N", 0.6667, 0.3333, 0.1706], ["N", 0.8333, 0.6667, 0.1706], ["N", 0.8333, 0.1667, 0.1706], ["Ga", 0.0, 0.5, 0.2102], ["Ga", 0.1667, 0.8333, 0.2102], ["Ga", 0.0, 0.0, 0.2102], ["Ga", 0.1667, 0.3333, 0.2102], ["Ga", 0.3333, 0.6667, 0.2102], ["Ga", 0.3333, 0.1667, 0.2102], ["Ga", 0.5, 0.5, 0.2102], ["Ga", 0.6667, 0.8333, 0.2102], ["Ga", 0.5, 0.0, 0.2102], ["Ga", 0.6667, 0.3333, 0.2102], ["Ga", 0.8333, 0.6667, 0.2102], ["Ga", 0.8333, 0.1667, 0.2102], ["N", 0.1667, 0.6667, 0.2231], ["N", 0.3333, 1.0, 0.2231], ["N", 0.1667, 0.1667, 0.2231], ["N", 0.3333, 0.5, 0.2231], ["N", 0.5, 0.8333, 0.2231], ["N", 0.5, 0.3333, 0.2231], ["N", 0.6667, 0.6667, 0.2231], ["N", 0.8333, 1.0, 0.2231], ["N", 0.6667, 0.1667, 0.2231], ["N", 0.8333, 0.5, 0.2231], ["N", 0.0, 0.8333, 0.2231], ["N", 1.0, 0.3333, 0.2231], ["H", 0.3333, 1.0, 0.2437], ["H", 0.1667, 0.1667, 0.2437], ["H", 0.3333, 0.5, 0.2437], ["H", 0.5, 0.8333, 0.2437], ["H", 0.6667, 0.6667, 0.2437], ["H", 0.6667, 0.1667, 0.2437], ["H", 0.8333, 0.5, 0.2437], ["H", 0.0, 0.8333, 0.2437], ["H", 1.0, 0.3333, 0.2437], ["O", 0.5129, 0.4031, 0.9176], ["O", 0.306, 0.4877, 0.921], ["Nb", 0.1699, 0.1733, 0.6228], ["Nb", 0.1996, 0.1691, 0.8792], ["Nb", 0.1164, 0.1224, 0.7358], ["O", 0.7974, 0.9584, 0.8085], ["O", 0.1734, 0.861, 0.965], ["O", 0.815, 0.9936, 0.6481], ["O", 0.5074, 0.3102, 0.6547], ["O", 0.0402, 0.175, 0.8648], ["O", 0.1699, 0.6058, 0.9163], ["O", 0.1947, 0.0006, 0.8671], ["O", 0.3634, 0.5256, 0.6389], ["O", 0.856, 0.3152, 0.8626], ["O", 0.8199, 0.4829, 0.916], ["Nb", 0.0138, 0.3198, 0.8505], ["O", 0.8429, 0.7091, 0.6052], ["N", 0.4638, 0.6977, 0.7381], ["Nb", 0.1109, 0.4498, 0.9383], ["O", 0.2051, 0.2048, 0.9166], ["O", 0.2728, 0.2558, 0.7115], ["O", 0.1622, 0.4962, 0.8559], ["O", 0.875, 0.4728, 0.78], ["Nb", 0.8175, 0.1423, 0.9263], ["Nb", 0.525, 0.7048, 0.6338], ["O", 0.6355, 0.3126, 0.6044], ["O", 0.6325, 0.1306, 0.6511], ["N", 0.7947, 0.1704, 0.7644], ["N", 0.072, 0.3669, 0.657], ["Nb", 0.7235, 0.2925, 0.7805], ["Nb", 0.6952, 0.0233, 0.6281], ["O", 0.2981, 0.5093, 0.8108], ["O", 0.29, 0.1347, 0.7529], ["Nb", 0.8294, 0.1825, 0.7229], ["O", 0.0084, 0.4762, 0.9642], ["N", 0.0101, 0.0154, 0.608], ["Nb", 0.9075, 0.8233, 0.7398], ["N", 0.8058, 0.9879, 0.9083], ["Nb", 0.3703, 0.7022, 0.9263], ["O", 0.4942, 0.9922, 0.6054], ["Nb", 0.5985, 0.6357, 0.7351], ["N", 0.3387, 0.6761, 0.9616], ["Nb", 0.3089, 0.9318, 0.8809], ["N", 0.0691, 0.9459, 0.7214], ["O", 0.4641, 0.0434, 0.8612], ["O", 0.5095, 0.8527, 0.6494], ["Nb", 0.6616, 0.8892, 0.8366], ["O", 0.1909, 0.8383, 0.6036], ["Nb", 0.3159, 0.8393, 0.6276], ["O", 0.67, 0.7015, 0.6505], ["Nb", 0.727, 0.8024, 0.9004], ["O", 0.6746, 0.0484, 0.7025], ["O", 0.5805, 0.2689, 0.7575], ["Nb", 0.1481, 0.3878, 0.7889], ["O", 0.2492, 0.5042, 0.7011], ["O", 0.6489, 0.3226, 0.9588], ["O", 0.6983, 0.0483, 0.8541], ["O", 0.1758, 0.3335, 0.6044], ["Nb", 0.6518, 0.2081, 0.8537], ["O", 0.681, 0.1737, 0.9136], ["O", 0.2118, 0.675, 0.6479], ["O", 0.3496, 0.6948, 0.6048], ["Nb", 0.3126, 0.6774, 0.7193], ["Nb", 0.8628, 0.8396, 0.6325], ["O", 0.174, 0.3453, 0.9624], ["Nb", 0.9989, 0.8265, 0.9426], ["O", 0.5562, 0.7259, 0.9181], ["N", 0.9006, 0.9845, 0.7532], ["O", 0.8179, 0.1294, 0.9636], ["O", 0.7597, 0.7382, 0.7131], ["Nb", 0.1706, 0.4981, 0.6304], ["N", 0.012, 0.2024, 0.7111], ["O", 0.2575, 0.7688, 0.8621], ["O", 0.1951, 0.7114, 0.7424], ["Nb", 0.0652, 0.6302, 0.7719], ["O", 0.9824, 0.8447, 0.655], ["O", 0.1803, 0.1903, 0.6602], ["N", 0.4748, 0.7923, 0.8267], ["O", 0.9874, 0.3017, 0.9156], ["O", 0.8074, 0.1505, 0.6027], ["Nb", 0.9026, 0.0983, 0.782], ["O", 0.6986, 0.7833, 0.8626], ["O", 0.985, 0.7428, 0.7641], ["O", 0.4737, 0.0055, 0.9632], ["Nb", 0.4356, 0.2434, 0.7301], ["O", 0.8415, 0.3406, 0.7167], ["Nb", 0.5074, 0.021, 0.684], ["O", 0.7049, 0.686, 0.7646], ["O", 0.098, 0.4691, 0.7619], ["O", 0.6246, 0.3191, 0.8769], ["N", 0.167, 0.6794, 0.8043], ["O", 0.9865, 0.9635, 0.9618], ["Nb", 0.6552, 0.3428, 0.9193], ["O", 0.3853, 0.835, 0.697], ["O", 0.3816, 0.8753, 0.9146], ["N", 0.3304, 0.1709, 0.6078], ["Nb", 0.3377, 0.013, 0.9418], ["O", 0.8639, 0.765, 0.9136], ["N", 0.6515, 0.8358, 0.6061], ["Nb", 0.2799, 0.6617, 0.8308], ["O", 0.338, 0.3096, 0.8642], ["O", 0.33, 0.1661, 0.9613], ["Nb", 0.3565, 0.3616, 0.9371], ["O", 0.5242, 0.4452, 0.7287], ["O", 0.889, 0.6744, 0.9646], ["Nb", 0.5025, 0.1993, 0.6302], ["O", 0.046, 0.4933, 0.6041], ["N", 0.9868, 0.2852, 0.8121], ["O", 0.4633, 0.4689, 0.966], ["N", 0.4694, 0.1345, 0.7046], ["O", 0.1591, 0.9004, 0.9176], ["N", 0.658, 0.2479, 0.8163], ["Nb", 0.1542, 0.3163, 0.6855], ["O", 0.3673, 0.9941, 0.6516], ["O", 0.4021, 0.1149, 0.9105], ["N", 0.1109, 0.2151, 0.7726]]}, "definitions": "The barrier for holes is the channel's valence edge less the insulator's, and that for electrons is the insulator's conduction edge less the channel's. By our own rule, the glass's valence edge passes over one filled level for every 20 anions, which in oxides usually puts it 0.2 to 0.7 eV under the highest, and with nitrogen can put it further. Its conduction edge passes over up to as many empty levels that are spread over fewer than ten atoms.", "run_times": ["r²SCAN and HSE06 on the channel's crystal (4 atoms): 11 s on 16 vCPUs (Intel Xeon).", "melt, quench and vibrations of the glass with PET-MAD, 6 runs (101 atoms): 862 to 1,415 s each on 4 vCPUs (AMD EPYC, Intel Xeon).", "r²SCAN relaxation of the glass in the DFT code, 6 runs (101 atoms): 266 to 658 s each on 16 vCPUs (AMD EPYC).", "levels of the glass in the DFT code, once with HSE06 and twice with dielectric-dependent PBE0, 6 runs (101 atoms): 251 to 495 s each on 16 vCPUs (AMD EPYC, Intel Xeon).", "melt and quench of the insulator on the channel with PET-MAD, 10 runs (284 atoms): 994 to 1,661 s each on 16 vCPUs (AMD EPYC, Intel Xeon).", "r²SCAN relaxation of the stack in the DFT code, 10 runs (374 atoms): 409 to 1,223 s each on 16 vCPUs (AMD EPYC, Intel Xeon)."]}